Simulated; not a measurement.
{"formula": "Sr4RhGa3", "space_group": "Pmm2", "property": "relaxed structure and formation energy", "method": {"name": "r²SCAN", "program": "dft", "known_error": "On alloys and other crystals with few anions or none in our tests, it missed measured formation enthalpies by 0.05 eV per atom and volumes by 1.5% on average. Its competing phases and elements may have used any of our builds. Put on one zero, their energies agreed within 0.13 meV per atom in nine of ten, but about one magnetic run in fifty ended in another state."}, "notes": ["A learned potential took the relaxation's first steps, and DFT finished it. No distortion of lower symmetry was looked for, except any that an order of spins or orbitals brings, so the crystal may be unstable against one.", "The hull is built from a list of measured and predicted phases of these elements, in the same method. Most of those were relaxed by a learned potential and then loosely by DFT, which in a few left the potential's cell as it was.", "In our tests the cohesive energies of 22 transition metals missed by 0.4 eV per atom on average, and a compound carries its elements' errors in proportion.", "The states at the Fermi level are averaged over about 0.1 eV.", "A label such as Sr1 counts that element's sites, in the structure's order.", "The formation energy is relative to fcc Sr (ferromagnetic in r²SCAN, unlike the real metal; the moments lower that metal by about 8 meV per Sr atom), fcc Rh and α-Ga.", "Our list of phases has no other structure of this formula, so none was compared."], "values": {"formation_energy_eV_per_atom": -0.477, "energy_above_hull_meV_per_atom": 43, "cohesive_energy_eV_per_atom": 3.12, "band_gap_eV": 0.0, "states_at_fermi_level_per_eV_per_atom": 0.62, "unenhanced_sommerfeld_coefficient_mJ_per_K2_per_mol_of_atoms": 1.46, "density_g_per_cm3": 4.61, "volume_Å3_per_atom": 29.84, "magnetic_order": "none", "dimensions_of_bonding": 3, "is_polar": true, "nearest_neighbours_Å": {"Rh–Ga": 2.47, "Ga–Ga": 2.58, "Sr–Rh": 3.15, "Sr–Ga": 3.24}, "neighbours": {"Sr1": "6 Ga (2 at 3.37 and 4 at 3.38 Å), 1 Rh at 3.48 Å and 6 Sr (4 at 4.00 and 2 at 4.03 Å)", "Sr2": "2 Rh at 3.15 Å, 5 Ga (4 at 3.35 and 1 at 3.61 Å) and 6 Sr (2 at 3.86 and 4 at 4.15 Å)", "Sr3": "7 Ga (2 at 3.32, 4 at 3.36 and 1 at 3.59 Å) and 6 Sr (2 at 4.03 and 4 at 4.15 Å)", "Sr4": "3 Ga (2 at 3.24 and 1 at 3.43 Å), 4 Rh at 3.39 Å and 6 Sr (2 at 3.86 and 4 at 4.00 Å)", "Rh": "2 Ga at 2.47 Å (125° apart) and 7 Sr (2 at 3.15, 4 at 3.39 and 1 at 3.48 Å)", "Ga1 and Ga3": "2 Ga at 2.58 Å (116° apart) and 7 Sr at 3.32 to 3.61 Å", "Ga2": "2 Rh at 2.47 Å (125° apart) and 7 Sr (2 at 3.24, 4 at 3.35 and 1 at 3.59 Å)"}, "lowest_mixture_of_other_formulas": [{"formula": "Sr8Ga7", "space_group": "P2_13", "share_of_atoms": 0.536, "formation_energy_eV_per_atom": -0.481, "structure_is_from": "the Materials Project"}, {"formula": "SrRhGa", "space_group": "P4/nmm", "share_of_atoms": 0.375, "formation_energy_eV_per_atom": -0.699, "structure_is_from": "OQMD"}, {"formula": "Sr", "share_of_atoms": 0.089}], "energy_above_that_mixture_meV_per_atom": 43}, "structure": {"cell": {"a": 4.377, "b": 4.704, "c": 11.595}, "sites": [["Sr", "1a", 0, 0, 0], ["Sr", "1b", 0, 0.5, 0.4808], ["Sr", "1c", 0.5, 0, 0.7077], ["Sr", "1d", 0.5, 0.5, 0.2061], ["Rh", "1a", 0, 0, 0.2998], ["Ga", "1b", 0, 0.5, 0.7923], ["Ga", "1c", 0.5, 0, 0.3984], ["Ga", "1d", 0.5, 0.5, 0.9102]], "relaxed_in": "r²SCAN", "before_relaxation": {"source": "a calculated one from the Alexandria database", "space_group": "Pmm2", "cell": {"a": 4.41, "b": 4.707, "c": 11.668}, "sites": [["Sr", "1a", 0, 0, 0], ["Sr", "1b", 0, 0.5, 0.4808], ["Sr", "1c", 0.5, 0, 0.707], ["Sr", "1d", 0.5, 0.5, 0.2058], ["Rh", "1a", 0, 0, 0.2981], ["Ga", "1b", 0, 0.5, 0.7906], ["Ga", "1c", 0.5, 0, 0.3991], ["Ga", "1d", 0.5, 0.5, 0.9111]]}}, "notes_on_the_results": {"notes": ["No moments survive from a start with parallel spins. The first, coarse run had moments, which died in the relaxation."]}, "run_times": {"relaxation_and_ground_state": ["The learned potential PET-MAD, first guess at the structure, which DFT may not use (8 atoms): 11 s on 4 vCPUs (AMD EPYC).", "r²SCAN single point, 4 runs (8 atoms): from 17 s (128 k-points, light settings) to 33 s (40 k-points, spin-polarised) on 4 vCPUs (AMD EPYC), summing to 1.8 min.", "r²SCAN relaxation (8 atoms, 168 k-points, spin-polarised, 5 steps): 24 s on 16 vCPUs (AMD EPYC).", "r²SCAN single point with band energies (8 atoms, 196 k-points, bands at 186 k-points): 14 s on 16 vCPUs (AMD EPYC).", "Together these used 18 vCPU-minutes."]}}